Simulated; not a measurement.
{"formula": "YBi(AsO4)2", "space_group": "I-4m2", "property": "spin–orbit splittings at the band edges", "method": {"name": "r²SCAN with spin–orbit coupling", "program": "dft", "known_error": "In our tests on 11 semiconductors with no atom heavier than tellurium, r²SCAN's split-off energies were typically 5% under the measured ones (in Carrier and Wei, arXiv:cond-mat/0403409), while its gaps are usually too narrow, and its spin splittings have had only one test against measurement (Sakano et al., arXiv:1205.3005)."}, "notes": ["The bands, and so the gap, were made self-consistent with spin–orbit coupling, with no atom moved.", "Coordinates of k are in the reciprocal axes of the conventional cell.", "The remaining notes are on the crystal's structure and ground state.", "With spin–orbit coupling a gap in r²SCAN is usually too narrow, so it needn't be nearer the real one than the gap without."], "values": {"r²SCAN_gap_without_the_coupling_eV": 3.9, "r²SCAN_gap_with_the_coupling_eV": 3.33, "valence_top_at": "zone-boundary point k = (0.5, 0.5, 0)", "conduction_bottom_at": "zone-boundary point k = (0.5, 0.5, 0.5)", "valence_spin_splitting_meV": 0, "valence_spin_splitting_coefficient_α_eV_Å": "under 0.05", "conduction_spin_splitting_meV": 560}, "structure": {"cell": {"a": 7.176, "c": 6.371}, "sites": [["Y", "2a", 0, 0, 0], ["Bi", "2c", 0, 0.5, 0.25], ["As", "2b", 0, 0, 0.5], ["As", "2d", 0, 0.5, 0.75], ["O", "8i", 0.1764, 0, 0.676], ["O", "8i", 0.3171, 0, 0.0825]], "relaxed_in": "r²SCAN", "starting_structure": "a calculated one, made by putting other elements into a structure from the Materials Project or the Crystallography Open Database and relaxing it with the learned potential PET-OMat"}, "ground_state": {"method": "r²SCAN", "program": "dft", "energy_above_hull_meV_per_atom": 13, "magnetic_order": "none"}, "notes_on_the_results": {"notes": ["Without the coupling, neither edge is a threefold level that lies clear of the other bands, so no split-off energy is given.", "Spins at the valence edge: the band's two branches lie within 1 meV of each other. Near the zone-boundary point k = (0.5, 0.5, 0) they have no splitting that is linear in k, or one with a coefficient under 0.05 eV Å. The fit gives about 0.031, which is too small to be resolved here.", "Spins at the conduction edge: the band's two branches lie 558 meV apart, with their spins along [0 0 1]. The edge is a valley away from the k-points at which time reversal makes them meet, so it has no linear coefficient. Of such points the band comes nearest to the edge at the zone-boundary point k = (0.5, 0.5, 0), 95 meV higher, near which its branches part by 2αk, with α of 0.44 eV Å along [0 0 1], 0.33 along [1 1 0], and 0.11 at right angles to both.", "The remaining notes are on the crystal's structure and ground state.", "Without spin–orbit coupling, a wide gap in r²SCAN of an oxide of Bi is typically within about 10% of the measured edge of absorption."]}, "run_times": {"this_property": ["r²SCAN+SOC single point with band energies (12 atoms, 4×4×4 k-mesh, with a search for the band edges over many further k-points): 22 s on 16 vCPUs (AMD EPYC)."]}}